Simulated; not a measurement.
{"step": "Si–O + H₂ → Si–H + H–O", "site": "one of the stack's own Si–O bonds", "place": "1.7 Å into the amorphous SiO₂ from interface 1, β-Ga₂O₃(-201) under amorphous SiO₂", "stack": "amorphous SiO₂ on β-Ga₂O₃(-201)", "series": ["the reactions of one bond (at Si182–O220, one of the stack's own Si–O bonds) in a stack of amorphous SiO₂ on β-Ga₂O₃(-201), by the reagent", "the step X–Y + H₂ → X–H + H–Y (X and Y are the bond's own atoms), at the bonds of one interface in a stack of amorphous SiO₂ on β-Ga₂O₃(-201), at interface 1, β-Ga₂O₃(-201) under amorphous SiO₂"], "model": "The clean cell has 249 atoms and is 10.6 × 10.6 Å in the plane. It repeats 14 Å of β-Ga₂O₃ and 13 Å of amorphous SiO₂, with no vacuum. The periodic stack has 14 Å of β-Ga₂O₃(-201), at its own lattice, and 13 Å of amorphous SiO₂, with two abrupt interfaces and no hydrogen. The glass was melted and quenched between the crystal's faces, with springs to keep the crystal whole, on the learned potential NEP89, and then annealed on the learned potential PET-MAD, while a restraint kept the layers from polarising along the normal. This one was chosen from 8 that r²SCAN relaxed, by their energies, gaps, built-in fields and odd coordinations. r²SCAN aged it by keeping whichever of 210 local disturbances lowered it, and relaxed its atoms and its period. In r²SCAN its highest filled orbital is a tail state, mostly on one O atom. It is one model of many possible local structures. In HSE06 the clean stack has filled states on O up to 0.4 eV over the crystal's valence edge, which can take a hole from a defect.", "method": "Plane-wave PAW DFT in our DFT code, with waves that fade out about a cutoff of 510 eV and end at 561, the one k-point (¼, ¼, ¼) and 0.01 eV of Gaussian smearing. A model of springs sketched routes for this step, with its possible partners and the sides from which they meet. PET-MAD and another learned potential followed those, and proposed 2 routes. The meta-GGA r²SCAN took a single point at each one's top, and relaxed the ends of each, with all atoms free in a fixed lattice. It ran a climbing-image nudged elastic band of five inner images on 1 of them. The screened hybrid HSE06 then relaxed that route's ends and band again. The values in the double range-separated hybrid HISS are single points on HSE06's structures. The values in r²SCAN+rVV10 and the GGA RPBE are single points on r²SCAN's structures. The periodic images of each stage's fitted dipole are removed by this study's own model of layered dielectrics. Every functional's start, top and end were solved with a search for lower electronic states. This is one step at one site of one model, and another mechanism can be lower. The energies have no vibrations, tunnelling or temperature.", "known_errors": "Against 10 measured activation energies of H₂'s reaction with dangling bonds and of the H's loss, with zero-point terms, HSE06 was 0.35 eV off on average (16% of their size). That missed our marks, but beat predicting no change between like cases. The others' mean misses were: HISS 0.36 eV (17%), r²SCAN 0.39 eV (18%). At the Si and Ge of a channel, its barriers counted from H₂ in the gas were on average 0.33 eV too low (21%), and its energies to free an H atom 0.48 eV too high (18%). Some of the measured barriers count from H₂ dissolved in the oxide, which could move that first error by 0.1 eV (6%) either way. Those are all in Si, SiGe, SiC or SiO₂, and no other material's, passivant's or step's energy was checked. In 162 cases drawn at random, a wider search from another seed found a top over 0.1 eV lower in r²SCAN for 11, by up to 1.05 eV (65% of its barrier). In 124 cases, VASP's r²SCAN barrier on the same structures differed by 0.01 eV on average (0.9%).", "notes": ["In HSE06 and r²SCAN the step between the relaxed ends differs from its name, as O203–H251 also forms.", "In HSE06 and r²SCAN the program warned that an end may lie above its minimum, which would make the barrier from it too low.", "In HSE06 the path passes a well of at least 0.43 eV, so it is more than one step, and only one of its tops was climbed.", "In r²SCAN the path passes a well of at least 0.52 eV, so it is more than one step, and only one of its tops was climbed.", "In r²SCAN another route's start, with the reactants placed otherwise, lies 0.51 eV under this one's, so the barrier from there is that much higher."], "conventions": "The reaction energy is the end's less the start's. Each is this route's own local minimum, with the reactants or the products side by side, and their lowest form can lie well under it. Atoms keep their numbers in the clean stack, but for added ones and the site's own H, which follow those, and z runs across the layers. Each near atom is given in one periodic image, so a bond may cross the cell's edge. An IAO charge is an atom's charge in our DFT code's intrinsic atomic orbitals.", "bonds_in_HSE06": {"broken": ["Si182–O220", "H250–H251"], "formed": ["Si182–H250", "O203–H251", "O220–H251"]}, "barrier_eV": {"HSE06": 1.09, "HISS": 1.2, "r²SCAN": 1.18, "r²SCAN+rVV10": 1.2, "RPBE": 1.05}, "reverse_barrier_eV": {"HSE06": 1.59, "HISS": 1.67, "r²SCAN": 1.57, "r²SCAN+rVV10": 1.58, "RPBE": 1.45}, "reaction_energy_eV": {"HSE06": -0.5, "HISS": -0.48, "r²SCAN": -0.39, "r²SCAN+rVV10": -0.38, "RPBE": -0.41}, "eV over the neutral site alone and H₂ in the gas": {"start": {"HSE06": 0.73, "HISS": 0.65, "r²SCAN": 0.64, "r²SCAN+rVV10": 0.54, "RPBE": 1.13}, "top": {"HSE06": 1.82, "HISS": 1.84, "r²SCAN": 1.82, "r²SCAN+rVV10": 1.73, "RPBE": 2.17}, "end": {"HSE06": 0.23, "HISS": 0.17, "r²SCAN": 0.25, "r²SCAN+rVV10": 0.16, "RPBE": 0.72}}, "agreement_of_the_functionals": {"spread_of_the_barrier": "0.15 eV, or 14% of HSE06's barrier", "all_give_the_reaction_energy_one_sign": true}, "paths": {"HSE06": {"distance_along_it_angstrom": [0.0, 2.8, 5.43, 6.71, 8.73, 10.87, 13.44], "uncorrected_energy_eV": [0.0, 0.41, -0.02, 0.8, 0.66, 1.09, -0.5], "lengths_angstrom": {"Si182–O220": [1.7, 1.73, 1.7, 2.27, 2.96, 2.87, 2.67], "Si182–H250": [2.77, 2.54, 3.69, 3.84, 2.96, 1.66, 1.46], "O203–H251": [3.06, 3.32, 4.66, 4.51, 3.85, 3.22, 1.09], "O220–H251": [3.24, 2.65, 3.26, 3.27, 2.85, 1.32, 1.29], "H250–H251": [0.73, 0.74, 0.74, 0.74, 0.74, 0.9, 2.87]}}, "r²SCAN": {"distance_along_it_angstrom": [0.0, 2.23, 4.6, 6.06, 8.27, 10.36, 12.9], "uncorrected_energy_eV": [0.0, 0.55, 0.03, 0.54, 0.73, 1.18, -0.39], "lengths_angstrom": {"Si182–O220": [1.7, 1.74, 1.7, 1.9, 2.94, 2.85, 2.66], "Si182–H250": [2.75, 2.43, 3.35, 3.71, 2.94, 1.66, 1.46], "O203–H251": [3.07, 3.16, 4.23, 4.55, 3.85, 3.2, 1.12], "O220–H251": [3.26, 2.71, 3.25, 3.23, 2.83, 1.34, 1.25], "H250–H251": [0.73, 0.73, 0.73, 0.73, 0.74, 0.89, 2.85]}}}, "hydrogen's_vibrations_in_r²SCAN": {"moving_atoms_with_all_others_held": ["H250", "H251"], "harmonic_modes_per_cm": {"start": [370, 488, 535, 576, 742, 4543], "top": ["175i", 679, 1090, 1411, 1688, 2432], "end": [839, 1038, 1099, 1316, 1512, 2322], "H₂ in the gas": [4437]}, "zero_point_energy_to_add_eV": {"barrier": {"H": 0.003, "D": 0.002}, "top_over_H₂_in_the_gas": {"H": 0.18, "D": 0.13}, "reverse_barrier": {"H": -0.051, "D": -0.036}, "reaction_energy": {"H": 0.054, "D": 0.038}}}, "rates": {"about": "Estimates as (kT/h) exp(−barrier/kT), with any zero-point term above, and with no entropy or tunnelling. They are for atoms that already lie as at that end, so the supply of a reactant isn't in them. A barrier under 0.15 eV has none, nor has a path with no top between its ends, or an end that is held or that lies over a dip. The isotope ratio is from the harmonic partition functions of the modes above. An error of 0.1 eV is a factor of 18 at 125 °C, and of 6 at 400 °C.", "forward at 125 °C": {"log10_per_second": {"HSE06": -0.9, "HISS": -2.3, "r²SCAN": -2.1, "r²SCAN+rVV10": -2.3, "RPBE": -0.4}, "spread_in_decades": 1.9, "rate_over_that_with_D_for_every_moving_H": 1.6}, "forward at 400 °C": {"log10_per_second": {"HSE06": 5.0, "HISS": 4.1, "r²SCAN": 4.3, "r²SCAN+rVV10": 4.1, "RPBE": 5.3}, "spread_in_decades": 1.2, "rate_over_that_with_D_for_every_moving_H": 1.8}, "reverse at 125 °C": {"log10_per_second": {"HSE06": -6.6, "HISS": -7.6, "r²SCAN": -6.3, "r²SCAN+rVV10": -6.4, "RPBE": -4.8}, "spread_in_decades": 2.8, "rate_over_that_with_D_for_every_moving_H": 1.6}, "reverse at 400 °C": {"log10_per_second": {"HSE06": 1.6, "HISS": 1.0, "r²SCAN": 1.8, "r²SCAN+rVV10": 1.7, "RPBE": 2.7}, "spread_in_decades": 1.7, "rate_over_that_with_D_for_every_moving_H": 1.5}}, "electrons_in_HSE06": {"gap of β-Ga₂O₃, eV": 4.19, "start": {"iao_charges": {"H250": 0.0, "H251": 0.01, "Si182": 1.8, "O220": -0.84}}, "top": {"iao_charges": {"H250": -0.12, "H251": 0.23, "Si182": 1.69, "O220": -0.82}}, "end": {"iao_charges": {"H250": -0.2, "H251": 0.38, "Si182": 1.54, "O220": -0.84}}}, "ends_in_HSE06": {"start": [{"atom": "H250", "bonds_angstrom": {"H251": 0.734}}, {"atom": "H251", "bonds_angstrom": {"H250": 0.734}}, {"atom": "Si182", "bonds_angstrom": {"O215": 1.588, "O228": 1.59, "O224": 1.632, "O220": 1.699}, "bond_angles_degrees": [88.4, 104.6, 109.0, 109.1, 121.9, 123.7]}, {"atom": "O220", "bonds_angstrom": {"Si174": 1.664, "Si182": 1.699, "Ga59": 2.137}, "bond_angles_degrees": [95.2, 127.3, 130.1]}], "end": [{"atom": "H250", "bonds_angstrom": {"Si182": 1.459}}, {"atom": "H251", "bonds_angstrom": {"O203": 1.089, "O220": 1.289}, "bond_angles_degrees": [169.2]}, {"atom": "Si182", "bonds_angstrom": {"H250": 1.459, "O215": 1.608, "O228": 1.63, "O224": 1.659}, "bond_angles_degrees": [102.1, 106.6, 108.8, 111.2, 112.8, 114.4]}, {"atom": "O220", "bonds_angstrom": {"H251": 1.289, "Si174": 1.633, "Ga59": 1.89}, "bond_angles_degrees": [97.0, 112.3, 140.3]}]}, "near_atoms_in_HSE06_angstrom": {"start": {"H251": [-0.34, 2.68, 0.37], "H250": [-0.22, 2.26, 0.96], "O220": [0.58, -0.24, -0.71], "Si182": [-1.08, 0.03, -0.43], "O224": [-0.98, 1.36, -1.38], "Si174": [1.64, -1.27, 0.05], "O215": [-1.78, -1.3, -0.93], "O206": [1.95, -0.76, 1.56], "O222": [0.71, -2.58, 0.09], "Ga59": [0.51, 0.25, -2.79], "O184": [1.81, 1.82, 1.7], "O228": [-1.69, 0.44, 0.98], "O203": [2.31, 1.86, -0.91], "O197": [-1.23, -2.48, 1.98], "Si171": [2.41, 2.67, 0.43], "O189": [2.94, -1.4, -0.87], "Si158": [-2.03, 2.46, -1.9], "O246": [-3.41, 1.85, -1.31], "Si159": [-2.36, 0.85, 2.39], "O234": [-1.95, -0.34, 3.38], "O149": [1.08, 1.86, -3.33], "O137": [1.63, -1.01, -3.53], "O213": [-1.74, 2.25, 2.86], "O196": [1.52, 4.06, 0.48], "Ga58": [2.82, 2.22, -2.63], "O247": [-1.67, 3.93, -1.36], "O225": [-2.11, 4.25, 1.12], "Si175": [-1.51, 3.82, 2.57], "O202": [0.08, 4.08, 2.73]}, "top, those over 0.1 Å from the start": {"H251": [0.0, 0.0, 0.0], "H250": [-0.58, 0.07, 0.69], "O220": [0.9, -0.3, -0.92], "Si182": [-1.82, 0.39, -0.36], "O224": [-0.85, 1.53, -1.1], "Si174": [1.72, -1.38, -0.04], "O215": [-1.98, -1.08, -0.94], "O206": [1.96, -0.86, 1.5], "Ga59": [0.64, 0.21, -2.7], "O184": [1.66, 1.7, 1.62], "O228": [-2.69, 0.78, 0.92], "O203": [2.41, 1.91, -0.95], "O189": [3.09, -1.66, -0.82], "Si158": [-1.86, 2.48, -1.93], "O246": [-3.13, 1.49, -1.4], "Si159": [-2.67, 0.98, 2.51], "O234": [-2.01, -0.31, 3.21], "O137": [1.73, -1.0, -3.59], "O196": [1.37, 3.96, 0.51], "O247": [-1.76, 3.99, -1.44], "O225": [-1.96, 4.14, 1.08], "O202": [0.05, 4.04, 2.82]}, "end, those over 0.1 Å from the start": {"H251": [1.68, 1.03, -0.86], "H250": [-0.31, -0.02, 0.93], "O220": [1.12, -0.12, -1.03], "Si182": [-1.36, 0.13, -0.07], "O224": [-0.96, 1.4, -1.07], "Si174": [1.75, -1.27, -0.06], "O215": [-1.69, -1.24, -0.84], "O206": [2.01, -0.75, 1.47], "O222": [0.67, -2.46, -0.02], "Ga59": [0.6, 0.15, -2.83], "O184": [1.67, 1.8, 1.7], "O228": [-2.62, 0.62, 0.83], "O197": [-1.3, -2.42, 1.92], "Si171": [2.3, 2.74, 0.54], "O189": [3.13, -1.66, -0.79], "Si158": [-1.93, 2.45, -1.84], "O246": [-3.41, 1.94, -1.4], "Si159": [-2.63, 0.97, 2.4], "O234": [-2.01, -0.26, 3.23], "O137": [1.71, -1.06, -3.65], "O213": [-1.77, 2.28, 2.76], "O196": [1.34, 4.04, 0.52], "O225": [-1.98, 4.3, 1.09], "O202": [0.04, 4.17, 2.81]}}, "run_times": ["r²SCAN relaxation in our DFT code (249 atoms): 51 s on 16 vCPUs (AMD EPYC).", "r²SCAN single point with a search for lower states in our DFT code, 4 runs (249 to 251 atoms): 101 to 505 s each on 16 vCPUs (AMD EPYC, AMD EPYC 9755, Intel Xeon).", "sketches of the reaction's routes from a model of springs: 5 s on 2 vCPUs (AMD EPYC).", "searches for saddles and their ends with a learned potential, and not DFT (251 atoms): 35 s on one shared H100.", "r²SCAN single point in our DFT code, 2 runs (251 atoms): 95 to 167 s each on 16 vCPUs (Intel Xeon).", "r²SCAN relaxation of a reaction's end in our DFT code, 4 runs (251 atoms): 106 to 276 s each on 16 vCPUs (AMD EPYC, Intel Xeon, Intel Xeon 6975P-C).", "search of the reaction's routes with the learned potential PET-MAD (251 atoms): 800 s on 16 vCPUs (AMD EPYC).", "r²SCAN elastic band in our DFT code (251 atoms): 1,597 s on 16 vCPUs (AMD EPYC).", "HSE06 relaxation in our DFT code (249 atoms): 293 s on 16 vCPUs (AMD EPYC).", "HSE06 single point with a search for lower states in our DFT code (249 atoms): 37 s on one H200.", "HSE06 relaxation of a reaction's end in our DFT code, 2 runs (251 atoms): 270 to 559 s each on 16 vCPUs (AMD EPYC, Intel Xeon 6975P-C).", "HSE06 elastic band in our DFT code (251 atoms): 3,517 s on 32 vCPUs (AMD EPYC).", "HSE06 single point with a search for lower states in our DFT code, 3 runs (251 atoms): 609 to 1,726 s each on 32 vCPUs (AMD EPYC, Intel Xeon).", "HISS single point with a search for lower states in our DFT code, 3 runs (251 atoms): 627 to 699 s each on 32 vCPUs (AMD EPYC).", "HISS single point with a search for lower states in our DFT code (249 atoms): 61 s on one H100.", "RPBE single point with a search for lower states in our DFT code, 4 runs (249 to 251 atoms): 107 to 354 s each on 16 vCPUs (Intel Xeon).", "r²SCAN+rVV10 single point with a search for lower states in our DFT code, 4 runs (249 to 251 atoms): 149 to 422 s each on 16 vCPUs (AMD EPYC, AMD EPYC 9755, Intel Xeon).", "r²SCAN displacements of hydrogen in our DFT code, 3 runs (251 atoms): 318 to 1,247 s each on 16 vCPUs (AMD EPYC, AMD EPYC 9755, Intel Xeon Platinum 8259CL)."]}